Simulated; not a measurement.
{"formula": "Fr4OBr2", "space_group": "I4/mmm", "property": "electric field gradients and quadrupole couplings", "method": {"name": "r²SCAN+rVV10", "program": "dft", "known_error": "In our tests on 74 crystals, 83 quadrupole couplings of various elements lay typically 10% from the measured ones, and within 25% four times in five, though small ones can be far off."}, "notes": ["The gradients are for atoms at rest. Vzz is the tensor's principal value of largest size. A coupling is the size of eQVzz/h, for the isotope's tabulated quadrupole moment Q (Stone, IAEA, INDC(NDS)-0833, 2021). A site's number counts its element's sites in the structure's order.", "We haven't compared a gradient at Fr1 and Fr2 with measurement, so the known error doesn't cover it.", "The values leave out spin–orbit coupling.", "The remaining notes are on the crystal's structure and ground state.", "Nearly all the compounds of Fr from which the hull is built are copies of like elements' compounds, so a missing competing phase is likelier than usual."], "caution": "The crystal's structure or ground state is in some doubt; see the notes after the results.", "structure": {"cell": {"a": 5.832, "c": 18.324}, "sites": [["Fr", "4c", 0, 0.5, 0], ["Fr", "4e", 0, 0, 0.1553], ["O", "2a", 0, 0, 0], ["Br", "4e", 0, 0, 0.3627]], "relaxed_in": "r²SCAN+rVV10", "starting_structure": "a guess, made by putting other elements into another crystal's structure, with its cell estimated from like compounds, by learned potentials and a fit to DFT's volumes"}, "values": {"sites": {"Fr1": {"Vzz_1e21_V_per_m2": -61.5, "asymmetry": 0.24}, "Fr2": {"Vzz_1e21_V_per_m2": -35.9, "asymmetry": 0.0}, "O": {"Vzz_1e21_V_per_m2": 1.61, "asymmetry": 0.0, "isotope": "17O", "quadrupole_coupling_size_MHz": 0.994, "highest_NQR_line_MHz": 0.298}, "Br": {"Vzz_1e21_V_per_m2": -3.05, "asymmetry": 0.0, "Vzz_axis": "along c (towards a neighbouring Fr)", "isotope": "79Br", "quadrupole_coupling_size_MHz": 22.8, "highest_NQR_line_MHz": 11.4}}}, "ground_state": {"method": "r²SCAN+rVV10", "program": "dft", "energy_above_hull_meV_per_atom": 77, "magnetic_order": "none"}, "notes_on_the_results": {"notes": ["By Löwdin's projections, Br's p orbital along the axis of Vzz holds 1.93 electrons, and the two across it 1.92 each on average. These counts move charge from anions to cations, so they compare only between sites with like neighbours, and to about 0.03 electron. In our tests an imbalance of under 0.2 electron followed the gradient poorly.", "The remaining notes are on the crystal's structure and ground state.", "In r²SCAN+rVV10, a gap as narrow as this crystal's is often half the real one, or less."]}, "run_times": {"this_property": ["r²SCAN+rVV10 single point with electric field gradients (7 atoms, 147 k-points): 17 s on 4 vCPUs (AMD EPYC).", "r²SCAN+rVV10 single point (7 atoms, 147 k-points): 19 s on 4 vCPUs (AMD EPYC).", "Together these used 2.4 vCPU-minutes."]}}